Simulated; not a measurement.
{"title": "Selective deposition: binding and first reactions of Si(nBu)(OH)₃ [butyltrihydroxysilane] on bare Mo(110)", "notation": "A star marks what is bound to the surface. nBu is butyl and OH is hydroxo.", "series": [{"series": "Selective deposition: Si(nBu)(OH)₃ [butyltrihydroxysilane] on each surface", "what_changes": "the surface"}, {"series": "Selective deposition: each inhibitor on bare Mo(110)", "what_changes": "the inhibitor"}], "method": {"slab": "The slab was cut from the bulk crystal, with 4 atomic layers. The lowest 2 are held at the bulk's places. For this record DFT relaxed all but the 32 held atoms of the slab's 64 (Mo₆₄), in a periodic cell of 10.89 by 10.89 Å at 109° (1.12 nm²) that is 30 Å high.", "dft": "Plane-wave PAW DFT, with a cutoff of 540 eV (around which the plane waves fade out), a 3×3 mesh of k-points centred on Γ, Gaussian smearing of 0.2 eV and a dipole correction. Each gas is one molecule in a box, at the same cutoff. Structures were converged on r²SCAN+rVV10's own forces, to 0.03 eV/Å unless a doubt says otherwise, by our optimiser, in which a learned potential only chooses the next point. Each energy is then a single point with a search for lower electronic states, magnetic ones included. The values in optB88-vdW, rev-vdW-DF2 and RPBE are such single points on r²SCAN+rVV10's structures, and not those methods' own minima or saddles. RPBE has no dispersion term, so can put a state that dispersion binds, as it does a large adsorbed molecule, far too high.", "search_for_poses": "Poses of the whole molecule were proposed by the learned potential PET-MAD-S 1.6.0 and another learned potential, from 240 starts and by brief heating. DFT relaxed 7 of the lowest. The bound state is the lowest that stayed whole, of those and of the reactions' own starts, and a lower one may exist.", "search_for_reactions": "The sorts of reaction were chosen by rule, from the molecule's groups and the face's sites. Each was searched with the potential PET-MAD (PET-MAD-S 1.6, learned from r²SCAN without spin), with D3(BJ) added, from many docked starts at a few sites of each kind and from the lowest poses, by climbing from half-made bonds and by driving them. DFT followed the likeliest paths of the likeliest sorts, going by their tops and by how firmly their products are held. A product is its own path's, and a lower one may lie at another site. A saddle has a negative curvature in DFT, and was followed down on both sides. No barrier was searched for between the gas, the bound state and a path's own start. A lower path, or another reaction altogether, may exist.", "warnings": "The optimiser's points go through the program's interface for dynamics, which can warn of a trajectory's energy whenever the search jumps to an unrelated structure. A real change of electronic state at a given structure shows against its single point, and is then listed as a doubt.", "states": "All of these are r²SCAN+rVV10's, unless a key names another method. An atom's number is its place in the cell, and a bonded neighbour is any atom within about 1.3 times the sum of the covalent radii, which at a saddle can be a mere contact. Energies count from the surface before the step, with any arriving gas far away. An imaginary wavenumber is from DFT's curvature along a direction that the optimiser's model gave, so its size is a lower limit. Where a molecule has no bound empty level, its LUMO is a state of its box. A d band's centre is taken from 10 eV below the Fermi level to 5 eV above. The dipole is the whole cell's, and is positive where its positive end is on top. Lists of vibrations hold the other atoms still, and so can give a smaller imaginary one. Positions are those of the molecule and the atoms that hold it, with the vacuum along +z."}, "known_errors": ["This method's transition states missed our check against measurements: r²SCAN+rVV10 put 18 of 19, mostly of small molecules on silicon and metals, lower against the gas than experiments do, and was off by 0.38 eV on average (76% of their mean size, or 3.7 decades in a rate at 250 °C), and rev-vdW-DF2 by 0.30 eV (59%). A second check judged r²SCAN+rVV10's mean errors by pass marks that we fixed beforehand. Its measurements are mostly of small molecules, and its desorptions mostly of weakly bound ones, near 200 K. The 55 free-energy barriers to desorption from metals were 22% off, mostly too high, which passes, but is no better than guessing one value for all (rev-vdW-DF2 was 30% off, mostly too low, and misses). Without Au and Ag r²SCAN+rVV10's error is 32%, which would miss. The 31 on bare oxides and graphite were 18% off, which passes (rev-vdW-DF2 was 29% off, and misses). The 20 prefactors of desorption were 1.5 decades off, mostly too high, which only just passes, but is no better than guessing one value for all. The 16 free-energy barriers to a first reaction on metals were 26% off, mostly too low, which misses (rev-vdW-DF2 was 26% off, mostly too low, and misses). The 14 free-energy barriers to a layer's decomposition on metals were 51% off, mostly too high, which misses, and is no better than guessing one value for all (rev-vdW-DF2 was 50% off, and misses). The worst was four times too high, in a perfect layer that left its fragments no free site, and 3 more layers gave no value. The 10 chances that a precursor reacts at a collision were 4.2 decades off, too high in 8, which misses, and is no better than guessing one value for all (rev-vdW-DF2 was 4.0 decades off, too high in 8, and misses). About half of those references are our estimates from the dose that saturates a face, whereas the calculation is for its best site. The 12 chances that H₂ or CH₄ reacts at a collision with a metal were 1.6 decades off, too high in 12, which passes (rev-vdW-DF2 was 1.0 decades off, too high in 10, and passes). The 43 full layers' densities were 27% off, which misses. On metals the outcome was right for 42 of 43 molecules that react on heating, and 18 of 27 that leave whole, which misses. Another 5 of its slowest cases hadn't ended. No rate was checked for a precursor of Mo, Ru or Hf, on a native oxide, or for any precursor on a layer.", "In r²SCAN+rVV10, 39 bound states moved by 0.02 eV on average (1% of the binding), and by 0.2 eV at most. The tops of 34 fastest reactions moved by 0.11 eV (11% of the barrier): four were lower by 0.1 to 0.5 eV, and three were higher, the worst by 0.8 and 1.2 eV. Once a slower reaction's top fell by 0.5 eV, which made it the fastest. Both searches share their potentials and their rules for sites, so they can miss the same path.", "Outside the rates, energies are electronic ones, extrapolated to no smearing, with no zero-point, thermal or entropy terms and no spin–orbit coupling. They hold for this slab and coverage, and the slab's size wasn't varied for this case.", "The face is one ideal slab, without steps, defects or impurities other than any that its description names, and it carries one such molecule in each cell.", "These are calculated steps on ideal slabs, and no forecast of whether or where a film grows, even where the methods agree. A rule that we built on such steps called 22 of 50 published cases of selective deposition rightly (44%), where always saying “no selectivity” gets 25."], "binding": {"value": {"quantity": "adsorption energy, which is negative where it binds. With its sign turned it's the barrier to desorption, if none lies in the way of adsorption", "eV": {"r²SCAN+rVV10": -2.02, "optB88-vdW": -1.74, "rev-vdW-DF2": -1.74, "RPBE": 0.06}, "agreement": "The slab's 3 methods with dispersion agree on the sign, and span 0.28 eV, or 14% of r²SCAN+rVV10's value. RPBE, without dispersion, has the opposite sign to r²SCAN+rVV10."}, "relaxed_poses_above_the_lowest_in_r²SCAN+rVV10_eV": "0.00, 0.08, 0.23, 0.23, 0.28, 0.31 (it reacted), 0.52. These are the relaxations' own energies, before any search for a lower magnetic state.", "held_by": "2 bonds between its Si and the face's Mo and 4 bonds between its O and the face's Mo", "shortest_distances_Å": {"its Si to the face's Mo": 2.63, "its O to the face's Mo": 2.21}, "its_most_stretched_bond": "Si–O, by 18%", "states": {"the surface alone": {"bonded_neighbours_Å": {"Mo52": "10 Mo at 2.65 to 3.14", "Mo56": "10 Mo at 2.65 to 3.14"}, "bader_charges_e": {"Mo52": -0.07, "Mo56": -0.07}, "work_function_eV": 4.74, "d_band_centres_from_the_fermi_level_eV": {"Mo52": -0.34, "Mo56": -0.34}, "dipole_e_Å": 0.08}, "the free molecule": {"bonded_neighbours_Å": {"Si65": "O81 1.64, O79 1.64, O83 1.64, C69 1.85"}, "bader_charges_e": {"Si65": 3.23}, "homo_lumo_gap_eV": {"r²SCAN+rVV10": 6.62}}, "the bound molecule": {"bonded_neighbours_Å": {"Mo52": "O81 2.26, 10 Mo at 2.69 to 3.20, Si65 2.71", "Mo56": "O79 2.28, Si65 2.63, 10 Mo at 2.67 to 3.20", "Si65": "O83 1.72, O81 1.79, O79 1.94, C69 1.89, Mo56 2.63, Mo52 2.71"}, "bader_charges_e": {"Mo52": 0.27, "Mo56": 0.16, "Si65": 2.24, "sum over the atoms from the gas": -0.87}, "work_function_eV": 3.73, "dipole_e_Å": 0.69}}, "vibrations": {"method": "r²SCAN+rVV10, harmonic, with imaginary wavenumbers written as negative", "moving_atoms": "C4H12O3Si", "zero_point_energy_less_the_reactants_eV": 0.01, "wavenumbers_per_cm": [3759, 3757, 3684, 3080, 3059, 3039, 3019, 2996, 2990, 2988, 2958, 2829, 1482, 1479, 1470, 1450, 1442, 1394, 1373, 1318, 1310, 1269, 1213, 1199, 1076, 1060, 1041, 1002, 903, 889, 864, 842, 815, 745, 713, 704, 646, 577, 571, 548, 536, 476, 421, 388, 365, 328, 309, 280, 265, 254, 251, 216, 193, 139, 136, 126, 102, 81, 56, 5]}, "positions_Å": "Mo51 5.41 -0.06 12.64; Mo52 4.54 2.59 12.66; Mo55 8.24 0.00 12.65; Mo56 7.22 2.57 12.65; Si65 5.97 1.90 14.86; C66 7.40 6.34 16.33; C67 6.59 5.06 16.19; C68 7.38 3.81 16.56; C69 6.54 2.53 16.54; H70 6.83 7.21 16.01; H71 7.72 6.49 17.37; H72 8.30 6.29 15.71; H73 6.23 4.97 15.15; H74 5.68 5.12 16.81; H75 8.23 3.73 15.87; H76 7.81 3.95 17.56; H77 7.11 1.70 16.99; H78 5.66 2.66 17.18; O79 7.73 1.22 14.42; H80 8.49 1.50 14.95; O81 4.26 2.45 14.90; H82 4.13 3.33 15.27; O83 5.50 0.24 14.92; H84 4.60 0.10 15.25"}, "reactions": [{"sort": "scission of its O–H bond", "equation": "Si(nBu)(OH)₃ → C₄H₁₁O₃Si* + H*, by O–H scission", "reacting_bonds": {"where_the_path's_search_began": "over one Mo atom", "bonds_to_break": ["O79–H80"], "pairs_that_the_search_drew_together": ["H80–Mo53", "O79–Mo53"]}, "outcome": "One saddle was found on the path. The product has a lower form, which a learned potential found and DFT relaxed, and the way to it wasn't calculated. The reaction energy is that form's.", "values": [{"quantity": "barrier, from the bound molecule to the highest saddle", "eV": {"r²SCAN+rVV10": 0.45, "optB88-vdW": 0.38, "rev-vdW-DF2": 0.44, "RPBE": 0.29}, "agreement": "The slab's 3 methods with dispersion span 0.07 eV, or 16% of r²SCAN+rVV10's value."}, {"quantity": "energy of the highest saddle, from the reactants apart", "eV": {"r²SCAN+rVV10": -1.57, "optB88-vdW": -1.36, "rev-vdW-DF2": -1.3, "RPBE": 0.34}, "agreement": "The slab's 3 methods with dispersion agree on the sign, and span 0.27 eV, or 17% of r²SCAN+rVV10's value. RPBE, without dispersion, has the opposite sign to r²SCAN+rVV10."}, {"quantity": "reaction energy with all the products on the surface, from the reactants apart", "eV": {"r²SCAN+rVV10": -3.56, "optB88-vdW": -3.26, "rev-vdW-DF2": -3.15, "RPBE": -1.35}, "agreement": "The slab's 3 methods with dispersion agree on the sign, and span 0.41 eV, or 12% of r²SCAN+rVV10's value. RPBE, without dispersion, has the same sign as r²SCAN+rVV10."}], "states": [{"state": "the path's start", "is": "a minimum", "energy_eV": -1.78, "lengths_Å": {"O79–H80": 0.97, "H80–Mo53": 2.7, "O79–Mo53": 2.27}, "bonded_neighbours_Å": {"Mo53": "O79 2.27, 10 Mo at 2.70 to 3.20", "O79": "H80 0.97, Si65 1.66, Mo53 2.27", "H80": "O79 0.97"}, "bader_charges_e": {"Mo53": 0.17, "O79": -1.47, "H80": 0.62, "sum over the atoms from the gas": -0.11}, "work_function_eV": 3.72, "dipole_e_Å": 0.7, "other_bonds_since_the_reactants": "Mo56–O83 formed"}, {"state": "the saddle", "is": "a saddle", "energy_eV": -1.57, "lengths_Å": {"O79–H80": 1.16, "H80–Mo53": 2.14, "O79–Mo53": 2.35}, "imaginary_wavenumber_per_cm": 1077, "bonded_neighbours_Å": {"Mo53": "H80 2.14, O79 2.35, 10 Mo at 2.63 to 3.18", "O79": "H80 1.16, Si65 1.67, Mo57 2.32, Mo53 2.35", "H80": "O79 1.16, Mo53 2.14"}, "bader_charges_e": {"Mo53": 0.06, "O79": -1.46, "H80": 0.27, "sum over the atoms from the gas": -0.44}, "work_function_eV": 3.86, "dipole_e_Å": 0.61, "other_bonds_since_the_reactants": "Mo56–O83 and Mo57–O79 formed"}, {"state": "the path's end", "is": "a minimum", "energy_eV": -3.33, "lengths_Å": {"O79–H80": 2.41, "H80–Mo53": 2.19, "O79–Mo53": 2.18}, "bonded_neighbours_Å": {"Mo53": "O79 2.18, 10 Mo at 2.67 to 3.18", "O79": "Si65 1.62, Mo57 2.13, Mo53 2.18", "H80": "Mo54 1.85, Mo58 2.00"}, "bader_charges_e": {"Mo53": 0.3, "O79": -1.5, "H80": -0.47, "sum over the atoms from the gas": -1.22}, "work_function_eV": 3.96, "dipole_e_Å": 0.54, "other_bonds_since_the_reactants": "Mo54–H80, Mo56–O83, Mo57–O79 and Mo58–H80 formed"}, {"state": "the settled product", "bonded_neighbours_Å": {"Mo53": "O79 2.18, 10 Mo at 2.64 to 3.16", "O79": "Si65 1.65, Mo53 2.18, Mo57 2.25, Mo56 2.28", "H80": "Mo58 1.94, Mo59 2.01, Mo54 2.03"}, "bader_charges_e": {"Mo53": 0.2, "O79": -1.51, "H80": -0.51}, "work_function_eV": 3.84, "dipole_e_Å": 0.62}], "vibrations_at_its_top": {"method": "r²SCAN+rVV10, harmonic, with imaginary wavenumbers written as negative", "moving_atoms": "C4H12MoO3Si", "zero_point_energy_less_the_reactants_eV": -0.17, "wavenumbers_per_cm": [3716, 3681, 3077, 3046, 3045, 3028, 3008, 2999, 2977, 2959, 2870, 1488, 1477, 1475, 1445, 1427, 1386, 1377, 1329, 1314, 1287, 1230, 1218, 1201, 1086, 1064, 1043, 1003, 958, 913, 886, 870, 853, 784, 782, 745, 733, 708, 658, 487, 432, 387, 376, 365, 295, 277, 266, 255, 233, 215, 180, 173, 157, 148, 133, 128, 106, 89, 69, 63, 38, 29, -1082]}, "positions_Å": {"the saddle": "Mo53 6.32 5.18 12.57; Mo56 7.27 2.53 12.65; Mo57 9.11 5.10 12.64; Si65 7.27 4.29 15.70; C66 11.86 2.59 16.14; C67 10.36 2.78 16.23; C68 9.98 4.18 16.71; C69 8.50 4.35 17.07; H70 12.12 1.59 15.76; H71 12.31 3.33 15.46; H72 12.34 2.71 17.11; H73 9.92 2.02 16.89; H74 9.90 2.59 15.24; H75 10.58 4.41 17.59; H76 10.27 4.91 15.94; H77 8.21 3.60 17.82; H78 8.34 5.32 17.55; O79 7.70 5.32 14.47; H80 7.16 6.31 14.18; O81 5.80 4.63 16.29; H82 5.09 4.74 15.64; O83 7.24 2.80 14.92; H84 6.63 2.13 15.26", "the settled product": "Mo53 6.30 5.17 12.63; Mo54 5.47 7.69 12.62; Mo56 7.26 2.54 12.57; Mo57 9.09 5.13 12.58; Mo58 8.20 7.70 12.59; Mo59 7.22 10.28 12.61; Mo60 10.07 2.49 12.74; Si65 8.13 3.55 15.48; C66 11.19 7.31 15.99; C67 10.53 5.96 16.25; C68 9.03 6.10 16.47; C69 8.32 4.79 16.82; H70 10.72 7.81 15.13; H71 11.07 7.99 16.84; H72 12.26 7.21 15.78; H73 10.99 5.48 17.12; H74 10.72 5.29 15.40; H75 8.86 6.82 17.28; H76 8.58 6.55 15.58; H77 8.80 4.31 17.68; H78 7.29 5.00 17.14; O79 7.66 4.22 14.05; H80 6.91 8.62 13.70; O81 7.13 2.38 16.00; H82 6.80 1.74 15.35; O83 9.59 2.84 14.98; H84 9.82 2.01 15.41"}}, {"sort": "scission of its Si–OH bond", "equation": "Si(nBu)(OH)₃ → Si(nBu)(OH)₂* + OH*", "reacting_bonds": {"where_the_path's_search_began": "with the molecule's Si brought to a Mo atom bonded to ten Mo, and its O to a Mo atom bonded to ten Mo", "bonds_to_break": ["Si65–O81"], "pairs_that_the_search_drew_together": ["Si65–Mo52", "O81–Mo64"]}, "outcome": "One saddle was found on the path. The product has a lower form, which a learned potential found and DFT relaxed, and the way to it wasn't calculated. The reaction energy is that form's.", "values": [{"quantity": "barrier, from the bound molecule to the highest saddle", "eV": {"r²SCAN+rVV10": 0.18, "optB88-vdW": 0.16, "rev-vdW-DF2": 0.16, "RPBE": 0.14}, "agreement": "The slab's 3 methods with dispersion span 0.02 eV, or 11% of r²SCAN+rVV10's value."}, {"quantity": "energy of the highest saddle, from the reactants apart", "eV": {"r²SCAN+rVV10": -1.84, "optB88-vdW": -1.59, "rev-vdW-DF2": -1.58, "RPBE": 0.2}, "agreement": "The slab's 3 methods with dispersion agree on the sign, and span 0.26 eV, or 14% of r²SCAN+rVV10's value. RPBE, without dispersion, has the opposite sign to r²SCAN+rVV10."}, {"quantity": "reaction energy with all the products on the surface, from the reactants apart", "eV": {"r²SCAN+rVV10": -2.58, "optB88-vdW": -2.3, "rev-vdW-DF2": -2.28, "RPBE": -0.53}, "agreement": "The slab's 3 methods with dispersion agree on the sign, and span 0.30 eV, or 12% of r²SCAN+rVV10's value. RPBE, without dispersion, has the same sign as r²SCAN+rVV10."}], "notes": ["In the potential, 1 of the 21 paths that were found reached the product with no saddle."], "states": [{"state": "the saddle", "is": "a saddle", "energy_eV": -1.84, "lengths_Å": {"Si65–O81": 2.07, "Si65–Mo52": 2.56, "O81–Mo64": 2.65}, "imaginary_wavenumber_per_cm": 178, "bonded_neighbours_Å": {"Mo52": "O81 2.21, Si65 2.56, 10 Mo at 2.65 to 3.24", "Mo64": "10 Mo at 2.69 to 3.17", "Si65": "O83 1.71, O79 1.88, O81 2.07, C69 1.88, Mo52 2.56, Mo56 2.74", "O81": "H82 0.97, Si65 2.07, Mo52 2.21"}, "bader_charges_e": {"Mo52": 0.26, "Mo64": 0.04, "Si65": 2.09, "O81": -1.3, "sum over the atoms from the gas": -0.98}, "work_function_eV": 3.68, "dipole_e_Å": 0.72, "other_bonds_since_the_reactants": "Mo51–O83, Mo55–O79, Mo56–Si65 and Mo56–O79 formed"}, {"state": "the settled product", "bonded_neighbours_Å": {"Mo52": "O81 2.21, 10 Mo at 2.66 to 3.18", "Mo64": "O81 2.14, 10 Mo at 2.63 to 3.17", "Si65": "O79 1.75, O83 1.75, C69 1.88, Mo56 2.51", "O81": "H82 0.96, Mo64 2.14, Mo52 2.21, Mo63 2.21"}, "bader_charges_e": {"Mo52": 0.21, "Mo64": 0.19, "Si65": 1.9, "O81": -1.27}, "work_function_eV": 3.57, "dipole_e_Å": 0.78}]}], "other_sorts_that_were_searched": [{"sort": "scission of one of its C–H bonds", "equation": "Si(nBu)(OH)₃ → C₄H₁₁O₃Si* + H*, by C–H scission", "outcome": "The potential ranked it behind those above, so DFT didn't follow it."}], "rates": {"about": "Rates are by transition-state theory, from each named method's energies on r²SCAN+rVV10's structures, with a value for each temperature. The spread is the range of the methods' logarithms. rev-vdW-DF2 and optB88-vdW are close kin, so their agreement shows little. Gases are ideal, with their translation, rigid rotation, symmetry number and spin. Calculated vibrations are r²SCAN+rVV10's harmonic ones, of the whole molecule and of the surface's light atoms that it engages. A small imaginary one counts as real, and any under 50 cm⁻¹ is raised to that. Estimated vibrations come from a rule of ours, which turns a gas's rigid motions into soft vibrations and is fitted to calculated ones, so their prefactors are only typical ones. On 919 calculated states, most of them outside that fit, it misses the free energy's thermal part by 12% on average (about 13-fold in a rate at 280 °C), and by far more with bulky ligands, so it's shifted to match a like calculated state where there is one. Every site is taken to cover 0.2 nm², to match the calculated one, to ignore its neighbours and to trap each molecule that strikes it while it's empty. Desorption follows from that by detailed balance. “At once” marks a constant over kT/h, about 10¹³ s⁻¹, where this theory fails and no spread is given. A reaction's rate is how fast an unreacted site is converted for good, if that were its only reaction. A product can fall back until its by-product leaves, or until a further step uses it up, which is assumed to take a second. Only the time that a site spends unreacted is counted, so a rate can exceed that step's. An H atom that splits off an arriving molecule on a metal is assumed not to return. The rate includes the wait for a molecule, so it can't exceed the collisions, and methods that all reach that limit may still differ on the barrier. Tunnelling, other conformers and a weakly bound molecule's free gliding are left out, so the spread isn't the whole error. These are single steps on an ideal face, and not rates of growth.", "celsius": [150, 250, 350, 450], "gas_pressure_Pa": 10, "log10_collisions_with_a_site_per_second": [4.3, 4.3, 4.3, 4.2], "the_whole_molecule": {"vibrations": "calculated", "entropy_of_adsorption_J_per_mol_K_at_250_C_and_1_bar": -240, "desorption": {"log10_prefactor_per_second_at_250_C": 20.6, "arrhenius_activation_energy_eV_at_250_C": {"r²SCAN+rVV10": 1.97, "rev-vdW-DF2": 1.69, "optB88-vdW": 1.7}, "log10_rate_constant_per_second": {"r²SCAN+rVV10": [-2.8, 1.7, 4.7, 6.9], "rev-vdW-DF2": [0.4, 4.3, 6.9, 8.8], "optB88-vdW": [0.4, 4.3, 6.9, 8.8], "spread": [3.2, 2.6, 2.2, 1.9]}}, "log10_share_of_sites_taken_if_it_did_not_react": {"r²SCAN+rVV10": [0.0, 0.0, -0.6, -2.6], "rev-vdW-DF2": [0.0, -0.3, -2.7, -4.6], "optB88-vdW": [0.0, -0.3, -2.6, -4.5], "spread": [0.0, 0.3, 2.1, 2.0]}}, "reactions": [{"equation": "Si(nBu)(OH)₃ → C₄H₁₁O₃Si* + H*, by O–H scission", "vibrations": "calculated and estimated", "over_its_transition_state_from_the_bound_molecule": {"log10_prefactor_per_second_at_250_C": 14.1, "arrhenius_activation_energy_eV_at_250_C": {"r²SCAN+rVV10": 0.31, "rev-vdW-DF2": 0.3, "optB88-vdW": 0.24}, "log10_rate_constant_per_second": {"r²SCAN+rVV10": [10.5, 11.2, 11.6, 12.0], "rev-vdW-DF2": [10.5, 11.2, 11.7, 12.0], "optB88-vdW": [11.3, 11.8, 12.2, 12.5], "spread": [0.8, 0.6, 0.6, 0.5]}}, "log10_reverse_rate_constant_per_second": {"r²SCAN+rVV10": [-9.5, -5.1, -2.2, 0.0], "rev-vdW-DF2": [-7.7, -3.7, -1.0, 1.0], "optB88-vdW": [-8.3, -4.1, -1.3, 0.7], "spread": [1.8, 1.4, 1.2, 1.0]}, "log10_chance_that_a_colliding_molecule_reacts_before_it_leaves": {"r²SCAN+rVV10": [0.0, 0.0, 0.0, 0.0], "rev-vdW-DF2": [0.0, 0.0, 0.0, 0.0], "optB88-vdW": [0.0, 0.0, 0.0, 0.0], "spread": [0.0, 0.0, 0.0, 0.0]}, "log10_rate_per_site_per_second_if_it_were_the_only_reaction": {"r²SCAN+rVV10": [4.3, 4.3, 4.3, 4.2], "rev-vdW-DF2": [4.3, 4.3, 4.3, 4.2], "optB88-vdW": [4.3, 4.3, 4.3, 4.2], "spread": [0.0, 0.0, 0.0, 0.0]}}, {"equation": "Si(nBu)(OH)₃ → Si(nBu)(OH)₂* + OH*", "note": "By r²SCAN+rVV10 at 450 °C its product mostly falls back, so its rate rests on the assumed further step, and would be higher if that is quicker, as when its parts move apart on the metal or one of them desorbs.", "vibrations": "calculated", "over_its_transition_state_from_the_bound_molecule": {"log10_prefactor_per_second_at_250_C": 13.1, "log10_rate_constant_per_second": {"r²SCAN+rVV10": [11.1, 11.5, 11.7, 11.9], "rev-vdW-DF2": [11.3, 11.6, 11.9, 12.1], "optB88-vdW": [11.3, 11.7, 11.9, 12.1], "spread": [0.2, 0.2, 0.2, 0.2]}}, "log10_rate_per_site_per_second_if_it_were_the_only_reaction": {"r²SCAN+rVV10": [4.3, 4.3, 4.2, 2.2], "rev-vdW-DF2": [4.3, 4.3, 2.6, 0.1], "optB88-vdW": [4.3, 4.3, 2.8, 0.3], "spread": [0.0, 0.0, 1.6, 2.1]}}]}, "run_times": ["placing of the adsorbate's starts, by geometry alone: 5 s on 4 vCPUs (AMD EPYC).", "relaxations with a learned potential, and not DFT, 2 runs (84 atoms): 1 to 36 s each on one shared H100.", "anneals by molecular dynamics, and relaxations with a learned potential, and not DFT, 3 runs (84 atoms): 23 to 42 s each on one shared H100.", "search for poses with the learned potential PET-MAD-S 1.6.0 and D3 (84 atoms): 1,848 s on 16 vCPUs (AMD EPYC).", "r²SCAN+rVV10 relaxation, with the learned potential PET-MAD choosing the steps, 10 runs (64 to 84 atoms): 137 to 1,511 s each on 16 vCPUs (AMD EPYC, Intel Xeon).", "r²SCAN+rVV10 single point, with a search for lower electronic states, 11 runs (64 to 84 atoms): 597 to 1,540 s each on 16 vCPUs (AMD EPYC, Intel Xeon).", "r²SCAN+rVV10 relaxation of a molecule in the DFT code, with the learned potential PET-MAD choosing the steps (20 atoms): 67 s on 8 vCPUs (AMD EPYC).", "r²SCAN+rVV10 single point of a molecule in the DFT code, with a search for lower electronic states (20 atoms): 62 s on 8 vCPUs (AMD EPYC).", "search for the step's paths with the learned potential PET-MAD and D3(BJ), 3 runs (84 atoms): 1,443 to 1,977 s each on 16 vCPUs (AMD EPYC).", "r²SCAN+rVV10 search for saddles and their ends in the DFT code, with the learned potential PET-MAD choosing the steps, 2 runs (84 atoms): 4,024 to 8,980 s each on 32 vCPUs (AMD EPYC).", "rev-vdW-DF2 single point, with a search for lower electronic states, 4 runs (64 to 84 atoms): 329 to 1,456 s each on 16 vCPUs (AMD EPYC, Intel Xeon).", "optB88-vdW single point, with a search for lower electronic states, 4 runs (64 to 84 atoms): 297 to 672 s each on 16 vCPUs (AMD EPYC, Intel Xeon).", "RPBE single point, with a search for lower electronic states, 4 runs (64 to 84 atoms): 290 to 529 s each on 16 vCPUs (AMD EPYC, Intel Xeon).", "rev-vdW-DF2 single point of a molecule in the DFT code, with a search for lower electronic states (20 atoms): 23 s on 8 vCPUs (AMD EPYC).", "optB88-vdW single point of a molecule in the DFT code, with a search for lower electronic states (20 atoms): 107 s on 8 vCPUs (Intel Xeon).", "RPBE single point of a molecule in the DFT code, with a search for lower electronic states (20 atoms): 63 s on 8 vCPUs (Intel Xeon).", "rev-vdW-DF2 single points on 3 structures in the DFT code, with a search for lower electronic states, 2 runs (84 atoms): 1,016 to 3,885 s each on 16 vCPUs (AMD EPYC, Intel Xeon).", "optB88-vdW single points on 3 structures in the DFT code, with a search for lower electronic states, 2 runs (84 atoms): 1,574 to 3,046 s each on 16 vCPUs (AMD EPYC, Intel Xeon).", "RPBE single points on 3 structures in the DFT code, with a search for lower electronic states, 2 runs (84 atoms): 1,512 to 2,263 s each on 16 vCPUs (AMD EPYC, Intel Xeon).", "r²SCAN+rVV10 force constants by finite differences in the DFT code, 20 runs (64 to 84 atoms): 928 to 6,012 s each on 16 vCPUs (AMD EPYC, Intel Xeon).", "r²SCAN+rVV10 force constants by finite differences in the DFT code (20 atoms): 806 s on 8 vCPUs (AMD EPYC)."]}